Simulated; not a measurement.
{"fragment": "SiH3N(CH3)2", "formula": "SiC2H9N", "covered_by": "I*, 8 in the cell, or 5.9 a nm²", "face": "Mo₃Si(110)", "about": "Part of a network of reactions for the thermal atomic layer deposition of Mo3Si on itself. The slab was cut from the crystal at rev-vdW-DF2's lattice (a = 4.891 Å), and is 6.7 Å thick, with its lowest 44% of atoms held and Si outermost. In rev-vdW-DF2 it had the lowest surface energy of 15 endings of 5 low-index faces that aren't polar, each in its smallest cell, at chemical potentials midway between those of the film's equilibria with its two neighbouring solids. In rev-vdW-DF2's tests of this slab with Cl, CO and an adatom, a finer k-mesh than the energies' moved an energy of adsorption by up to 0.008 eV (0.5%), a wider cell (where the site was the same) by 0.005 eV (0.3%), and more held layers by 0.05 eV (3.1%), where the percentages are of those energies' mean size.", "method": "Plane-wave PAW DFT in our DFT code. rev-vdW-DF2 made the structures and vibrations, from starts that learned potentials proposed, and r²SCAN+rVV10, optB88-vdW and RPBE are single points on those structures. optB88-vdW is close kin to rev-vdW-DF2, so their agreement shows little. RPBE has no dispersion, so it binds large fragments too weakly, to the slab and to each other. A star marks what is adsorbed. Energies are electronic, with no zero-point energy unless they say so. PET-MAD ran with D3 dispersion. The slab is Mo48Si24, with its lowest 32 atoms held, in a cell of 1.35 nm² by 27.5 Å, with a dipole correction. Its k-mesh is 2×2 shifted for structures and 3×3 shifted for energies, which are extrapolated from a Gaussian smearing of 0.2 eV. Each energy had a search for lower electronic states. rev-vdW-DF2's also tested for a magnet, and the other methods have spin only where it found one. In a bond or a structure the slab's atoms are marked (s) and the layer's (l), and z is from the slab's highest atom under the layer alone. Atoms count as bonded within 1.22 times the sum of their covalent radii plus 0.1 Å, and hollows of different stacking aren't told apart. Wavenumbers are with the slab held still, so by the reduced mass the stretch of a bond to one of its atoms is too low, by up to about half where that atom is much the lighter. The layer is held still too, so the stretch of a heavy atom's bond to one of its light atoms can be several times too low. The layer's copies are spectators, and whatever the equation names is added to them. Every structure has that same count, which stay whole on the slab but are arranged anew, and its energy is taken against the layer alone, as its own search arranged it, which needn't be the lowest way. What is added can squeeze the spectators into the rest of a small cell, which can cost more than on a wide face at this coverage. Only a metal atom that is added, bare or in a complex, may bond to spectators, and not if one of its ligands is their like. Any other bond to one counts as another species, and so as another step. Whether such a layer would form, or last at a process's temperature, isn't tested here.", "the_layer_alone_in_rev-vdW-DF2": {"copies_by_their_bonds": {"I to 1 Mo and 1 Si": 8}}, "known_errors": ["Against 9 binding energies of H, O and small molecules on Ru, Rh and Ir, derived from measurements, the mean absolute error was 0.33 eV (29% of the mean size) in rev-vdW-DF2, 0.49 (43%) in r²SCAN+rVV10, 0.33 (29%) in optB88-vdW and 0.29 (25%) in RPBE. In rev-vdW-DF2, all of them were too strong. RPBE's error is mostly that of NH₃ and two alkanes, which it binds too weakly or not at all. In rev-vdW-DF2, 7 differences between them of over 0.2 eV (0.61 on average) were 25% off, and 100% had the right sign. So rev-vdW-DF2 missed our pass mark (0.2 eV and 25%, with differences under 50% off and 85% right in sign). Trends between faces are barely tested. No measured case had a halogen, a precursor or a large ligand, or was on Mo or a compound.", "That check is of clean faces. Among spectators only two values were checked, water's binding among O on Ru and CO's barrier to burning among O on Rh (with 0.44 of a layer, against the measured 0.5), and the mean absolute error was 0.18 eV (20% of the mean size) in rev-vdW-DF2, 0.33 (37%) in r²SCAN+rVV10, 0.18 (21%) in optB88-vdW and 0.27 (30%) in RPBE. These are too few for a pass.", "A lower arrangement may exist. A fragment that is no step's reactant has seldom had such a start.", "Of 161 random states and tops on covered faces, a search twice as long from another seed found one lower by over 0.1 eV for 29 (18%), by 1.12 eV at most, and only a higher one for 25. It found one for 1 of the 2 that had none.", "In 14 random cases with no spin in the narrower cells, VASP's r²SCAN+rVV10 gave the saddles' heights over their two ends within 0.008 eV of this program's on average (1.0% of their mean size), and 0.04 eV at worst."], "search": "The learned potential PET-MAD relaxed 56 starts, and then 48 changes to the lowest. The starts brought the free molecule down onto the layer or into a hole in it, or took its poses from the clean face, so a lower form may lie behind a barrier. Some were set aside, as two spectators came within bonding distance (7 starts); it bonded to a spectator (5 starts); a spectator rose out of contact with the slab (1 start). Another learned potential relaxed the lowest again. DFT relaxed 5 of the proposed structures.", "reaction": "SiH3N(CH3)2(g) → SiH3N(CH3)2*", "its_energy_eV": {"covered": {"rev-vdW-DF2": -0.38, "r²SCAN+rVV10": -0.41, "optB88-vdW": -0.51, "RPBE": 0.16, "range": "0.67 eV, 184% of their mean size (0.13 eV without RPBE)", "signs": "differ, but only by RPBE's"}, "clean": {"rev-vdW-DF2": -2.26, "r²SCAN+rVV10": -2.46, "optB88-vdW": -2.1, "RPBE": -1.1}}, "rise_from_the_clean_face_eV": {"rev-vdW-DF2": 1.88, "r²SCAN+rVV10": 2.06, "optB88-vdW": 1.59, "RPBE": 1.26, "range": "0.80 eV, 47% of their mean size (0.47 eV without RPBE)", "signs": "agree"}, "entrance": {"about": "A rough estimate of what it costs to get through the layer. PET-MAD pressed the molecule through the layer onto the slab and lifted it off in several ways, and DFT relaxed only the highest point of the lowest one or two, with the height of its centre held and springs that keep its bonds from stretching far, which can raise it. A point whose layer then moved by over 0.8 Å is passed over, so the easiest way in may be lower. It lay 1.8 Å from the slab. That is no saddle, it includes any rearranging of the layer, and the factor has no entropy. In rev-vdW-DF2 it takes 1.4 eV/Å to hold it there, so it's on a steep slope, and the top lies elsewhere. The layer moved by up to 0.4 Å in that relaxation, so a point further in may lie higher.", "above_the_free_molecule_eV": {"rev-vdW-DF2": 1.0, "r²SCAN+rVV10": 1.0, "optB88-vdW": 1.03, "RPBE": 2.33, "range": "1.33 eV, 99% of their mean size (0.03 eV without RPBE)", "signs": "agree"}, "°C": [200, 300, 400], "log10_Boltzmann_factor": {"rev-vdW-DF2": [-10.6, -8.8, -7.5], "r²SCAN+rVV10": [-10.6, -8.8, -7.5], "optB88-vdW": [-11.0, -9.1, -7.7], "RPBE": [-24.8, -20.5, -17.5], "range": [14.2, 11.7, 10.0], "range_without_RPBE": [0.4, 0.3, 0.2]}}, "in_rev-vdW-DF2": {"bonded": "it lies clear of the slab", "bonded_on_the_clean_face": "N to 1 Si; Si to 2 Mo and 2 Si; H to 1 Mo (×2)", "bonds_to_the_slab_Å": "none, and the nearest contact is 4.62 Å", "own_bonds_Å": {"C1–N5": 1.46, "N5–C6": 1.46, "N5–Si10": 1.74, "Si10–H11": 1.5, "Si10–H12": 1.49, "Si10–H13": 1.49}, "bader_charge_e": 0.02, "bader_charges_e": {"C1": 0.34, "N5": -1.43, "C6": 0.34, "Si10": 2.76}, "work_function_eV": {"the_layer_alone": 4.83, "with_it": 4.63}, "wavenumbers_cm-1": "18 29 40 60 74 75 153 168 225 255 270 359 646 668 694 892 933 942 982 1053 1083 1129 1165 1261 1397 1421 1424 1433 1449 1468 2098 2156 2167 2861 2868 2922 2929 2996 3000", "to_the_nearest_spectators_Å": ["N5–I(l) 3.23", "H7–I(l) 3.40", "H13–I(l) 3.47"], "structure_Å": "C1 0.00 0.00 5.67; H2 -0.89 0.65 5.62; H3 0.40 0.04 6.71; H4 0.77 0.42 5.00; N5 -0.34 -1.35 5.25; C6 0.82 -2.24 5.20; H7 1.59 -1.82 4.53; H8 1.28 -2.39 6.20; H9 0.53 -3.22 4.80; Si10 -1.91 -2.00 5.60; H11 -2.12 -2.34 7.05; H12 -2.91 -0.96 5.22; H13 -2.08 -3.24 4.80; I(l) -0.79 -0.72 2.12; I(l) 3.27 -3.58 2.15; I(l) -0.82 -5.09 2.15"}, "notes": ["SiH3N(CH3)2* is bound differently on the clean face (N to 1 Si; Si to 2 Mo and 2 Si; H to 1 Mo (×2)), so the two faces' values are of unlike states."], "run_times": ["a search for a fragment's layers with the learned potential PET-MAD (84 atoms): 1,198 s on 16 vCPUs (AMD EPYC).", "anneals by molecular dynamics, and relaxations with a learned potential, and not DFT (80 atoms): 90 s on one shared H100.", "relaxations with a learned potential, and not DFT, 2 runs (80 to 93 atoms): 1 to 2 s each on one shared H100.", "rev-vdW-DF2 relaxation of a slab in our DFT code, 8 runs (80 to 93 atoms): 91 to 707 s each on 16 vCPUs (AMD EPYC, Intel Xeon).", "rev-vdW-DF2 single point on a slab in our DFT code, with a search for lower electronic states, 7 runs (80 to 93 atoms): 34 to 421 s each on 16 vCPUs (AMD EPYC, Intel Xeon).", "a search for a fragment's poses with the learned potential PET-MAD (85 atoms): 787 s on 16 vCPUs (AMD EPYC).", "a search for a fragment's poses among spectators with the learned potential PET-MAD (93 atoms): 1,091 s on 16 vCPUs (AMD EPYC).", "r²SCAN+rVV10 single point on a slab in our DFT code, with a search for lower electronic states, 4 runs (80 to 93 atoms): 166 to 254 s each on 16 vCPUs (AMD EPYC).", "optB88-vdW single point on a slab in our DFT code, with a search for lower electronic states, 4 runs (80 to 93 atoms): 54 to 216 s each on 16 vCPUs (AMD EPYC, Intel Xeon).", "RPBE single point on a slab in our DFT code, with a search for lower electronic states, 4 runs (80 to 93 atoms): 44 to 174 s each on 16 vCPUs (AMD EPYC, Intel Xeon).", "rev-vdW-DF2 force constants of an adsorbate by finite differences in our DFT code, 3 runs (93 atoms): 423 to 754 s each on 16 vCPUs (AMD EPYC).", "rev-vdW-DF2 relaxation with a molecule's height held in our DFT code, with the learned potential PET-MAD choosing the steps, 2 runs (93 atoms): 87 to 198 s each on 16 vCPUs (AMD EPYC)."]}